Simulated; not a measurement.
{"formula": "V3Si", "space_group": "Pm-3n", "property": "the elastic constants, and the bulk, shear and Young's moduli", "method": {"name": "small strains, starting from the crystal as relaxed in r²SCAN+D3", "program": "our DFT code", "run_in": "r²SCAN+D3", "as_run": ["Our DFT code strained the relaxed crystal, in r²SCAN+D3."], "in_general": "The cell is strained slightly along each independent direction, its atoms are relaxed, and the elastic constants are read from the stresses, in the ground state's own method and magnetic order. The moduli are Hill's means for a dense polycrystal at 0 K. They say how a perfect crystal gives at first, and nothing of when it yields or breaks. Our DFT code, VASP or ABINIT gives the forces and stresses, and our own scripts fit the constants to them. Outside our DFT code they also relax the atoms, and they correct VASP's stress for its cutoff."}, "notes": ["Our DFT code strained the relaxed crystal, in r²SCAN+D3."], "values": {"bulk_modulus_in_GPa": 214, "shear_modulus_in_GPa": 91, "Young's_modulus_in_GPa": 240}, "structure": {"cell": {"a": 4.648}, "sites": [["V", "6c", 0.25, 0, 0.5], ["Si", "2a", 0, 0, 0]], "relaxed_in": "r²SCAN+D3", "starting_structure": "a measured one from the Crystallography Open Database"}, "notes_on_the_results": {"notes": ["Elastic constants in GPa (atoms relaxed under strains of about 2%): C₁₁ = 351, C₁₂ = 146, C₄₄ = 84.3.", "A polycrystal, by Hill's mean: bulk modulus 214 GPa, shear modulus 91.2 GPa, Young's modulus 240 GPa, Poisson's ratio 0.31."]}, "run_times": {"this_calculation": ["Our DFT code, r²SCAN+D3 relaxation in a fixed cell for the elastic constants, 3 runs (8 atoms, 15×15×15 k-mesh, spin-polarised): from 19 s (1 step) to 5.2 min (4 steps) on 16 vCPUs (AMD EPYC), summing to 9.7 min."]}}